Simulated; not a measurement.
{"formula": "In7Al", "space_group": "Fm-3m", "property": "optical response and colour of a metal", "method": {"name": "r²SCAN", "program": "dft", "known_error": "In our tests on 21 metals, its reflectance near 633 nm missed the measured one by 4 percentage points in the median, but by 19 to 28 in copper, TiN and AuAl₂, and in an earlier test by 38 in VN."}, "notes": ["The spectrum is that of independent particles, without local fields or spin–orbit coupling. The free electrons' damping isn't calculated, but taken as 0.1 eV. The transitions between bands are smeared by 0.1 eV, and their lifetimes, which would smooth peaks and dips, are left out.", "A reflectance is a flat surface's at normal incidence, and the colour is that of its mirror reflection in daylight. They and ε are means over polarisations. The film is free-standing and has that mean ε, and the sunlight is AM1.5G. The sphere is far smaller than the wavelength, and a value for a range is a mean over photon energy.", "The lowest plasmon is taken as the first energy at which ε₁ rises through zero with an ε₂ under 2, or under 5 if that zero is sharp. The strongest peak of energy loss can lie far higher. Over 8 eV ε₁ often grazes zero, so the plasmon can be many eV wide, and another zero could have counted. Its energy hasn't been tested against measurement."], "values": {"unscreened_plasma_energy_of_free_electrons_eV": 10.72, "lowest_plasmon_eV": 11.32, "interband_onset_eV": null, "reflectance_percent": {"450 nm": 92, "550 nm": 92, "633 nm": 91, "650 nm": 91}, "permittivity_at_633_nm": {"ε1": -46, "ε2": 15}, "interband_ε2": {"0.5 eV": 72, "0.75 eV": 29, "1 eV": 23, "1.25 eV": 37, "1.5 eV": 44, "2 eV": 13, "3 eV": 3.4, "5 eV": 0.72}, "plasmonic_quality_−ε1/ε2_at_633_nm": 3.0, "colour_CIELAB": {"L*": 97, "a*": 0, "b*": 0, "C*": 0}, "sunlight_absorbed_by_an_opaque_piece_percent": 9, "daylight_through_a_10_nm_film_percent": 13, "absorption_of_a_small_sphere_in_water_um2_per_um3": {"400 to 700 nm": 2.8, "700 to 1350 nm": 0.96}, "mean_interband_ε2_from_800_to_2500_nm": 37}, "structure": {"cell": {"a": 9.294}, "sites": [["In", "4a", 0, 0, 0], ["In", "24d", 0, 0.25, 0.25], ["Al", "4b", 0.5, 0.5, 0.5]], "relaxed_in": "r²SCAN", "starting_structure": "a calculated one from the Alexandria database"}, "ground_state": {"method": "r²SCAN", "program": "dft", "energy_above_hull_meV_per_atom": 89, "magnetic_order": "none"}, "notes_on_the_results": {"notes": ["With the transitions between bands, the lowest plasmon lies at 11.32 eV, where the mean ε₁ rises through zero and ε₂, with the free electrons' part, is 0.05.", "Up to 8 eV, the mean ε₂ of the transitions between bands has a local peak of 60 at 1.4 eV. It is already over 1 at 0.3 eV, the lowest energy that is looked at, so no onset is given. But it falls under 1 higher up. Counting only energies below 5 eV, it stays there longest from 4.48 eV, and that stretch lasts up to 20 eV, as far as is looked. A clear window, in which it stays under 1 just above the plasmon, is looked for only where the plasmon lies under 5 eV.", "Between 0.5 and 5 eV, a small sphere of it in water absorbs with its most prominent peak at 1.32 eV, where its cross-section for each volume is 1.5 μm² per μm³ and ε is −49 + 56i. By 5 eV that cross-section has risen further, to 55. The sphere's plasmon needs ε₁ near −3.5 and a small ε₂."]}, "run_times": {"this_property": ["r²SCAN single point with independent-particle optics (8 atoms, 7×7×7 k-mesh, 106 bands, k·p interpolation between the k-points): 49 s on 4 vCPUs (AMD EPYC)."]}}